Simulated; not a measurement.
{"formula": "Y3GaTe6", "space_group": "Cmc2_1", "property": "electric field gradients and quadrupole couplings", "method": {"name": "r²SCAN+rVV10", "program": "dft", "known_error": "In our tests on 74 crystals, 83 quadrupole couplings of various elements lay typically 10% from the measured ones, and within 25% four times in five, though small ones can be far off."}, "notes": ["The gradients are for atoms at rest. Vzz is the tensor's principal value of largest size. A coupling is the size of eQVzz/h, for the isotope's tabulated quadrupole moment Q (Stone, IAEA, INDC(NDS)-0833, 2021). A site's number counts its element's sites in the structure's order.", "Spin–orbit coupling is left out, which can move the gradients at and beside Te. In our tests it moved some heavy elements' by next to nothing, and Bi's in Bi₂Se₃ by over half.", "The remaining notes are on the crystal's structure and ground state.", "Without spin–orbit coupling, a narrow gap in r²SCAN+rVV10 of a compound of Sb, Te, Hg or Tl can be too wide as well as too narrow.", "With spin–orbit coupling a gap in r²SCAN+rVV10 is usually too narrow, so it needn't be nearer the real one than the gap without."], "caution": "The crystal's structure or ground state is in some doubt; see the notes after the results.", "values": {"sites": {"Y1": {"Vzz_1e21_V_per_m2": -4.19, "asymmetry": 0.42}, "Y2": {"Vzz_1e21_V_per_m2": -4.89, "asymmetry": 0.26}, "Ga": {"Vzz_1e21_V_per_m2": 2.77, "asymmetry": 0.52, "Vzz_axis": "along b", "isotope": "69Ga", "quadrupole_coupling_size_MHz": 11.5, "highest_NQR_line_MHz": 5.98}, "Te1": {"Vzz_1e21_V_per_m2": 37.0, "asymmetry": 0.13}, "Te2": {"Vzz_1e21_V_per_m2": 19.7, "asymmetry": 0.14}, "Te3": {"Vzz_1e21_V_per_m2": 3.97, "asymmetry": 0.68}, "Te4": {"Vzz_1e21_V_per_m2": 28.4, "asymmetry": 0.4}}}, "structure": {"cell": {"a": 12.056, "b": 14.832, "c": 7.184}, "sites": [["Y", "4a", 0, 0.0938, 0], ["Y", "8b", 0.1809, 0.4034, 0.1126], ["Ga", "4a", 0, 0.295, 0.6459], ["Te", "4a", 0, 0.2789, 0.2848], ["Te", "4a", 0, 0.4597, 0.7949], ["Te", "8b", 0.1641, 0.0395, 0.3036], ["Te", "8b", 0.1696, 0.2305, 0.8319]], "relaxed_in": "r²SCAN+rVV10", "starting_structure": "a calculated one from the Alexandria database"}, "ground_state": {"method": "r²SCAN+rVV10", "program": "dft", "energy_above_hull_meV_per_atom": 48, "magnetic_order": "none"}, "notes_on_the_results": {"notes": ["By Löwdin's projections, Ga's p orbital along the axis of Vzz holds 0.61 electrons, and the two across it 0.65 each on average. These counts move charge from anions to cations, so they compare only between sites with like neighbours, and to about 0.03 electron. In our tests an imbalance of under 0.2 electron followed the gradient poorly.", "The remaining notes are on the crystal's structure and ground state.", "The ground state's band edges weren't searched for again with spin–orbit coupling, so its gap with that may be too wide."]}, "run_times": {"this_property": ["r²SCAN+rVV10 single point with electric field gradients (20 atoms, 72 k-points): 32 s on 16 vCPUs (AMD EPYC).", "r²SCAN+rVV10 single point (20 atoms, 72 k-points): 36 s on 16 vCPUs (AMD EPYC).", "Together these used 18 vCPU-minutes."]}}